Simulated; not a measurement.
{"formula": "Ba2SnTe4", "space_group": "P2_1/c", "property": "refractive index and optical absorption", "method": {"name": "r²SCAN+rVV10 by independent particles, moved to HSE06's gap, without excitons, local fields, phonons or spin–orbit coupling", "program": "dft", "known_error": "In our tests on 54 crystals with direct gaps over 1.2 eV, it missed the refractive index measured below the gap by 3% on average, while Abbe numbers were about a quarter too high, and absorption near the edge was often only half the measured."}, "notes": ["If p, d or f levels of Te form a band edge, spin–orbit coupling mixes them, which can shrink the spread between polarisations.", "The onsets share the error of HSE06's gap. In our tests on 150 semiconductors to which it gave 1 to 4 eV, HSE06 missed the measured gap by 0.3 eV on average, and was up to about 1 eV too narrow in ionic ones.", "The remaining notes are on the crystal's structure and ground state.", "Without spin–orbit coupling, a narrow gap in r²SCAN+rVV10 of a compound of Sb, Te, Hg or Tl can be too wide as well as too narrow.", "With spin–orbit coupling a gap in r²SCAN+rVV10 is usually too narrow, so it needn't be nearer the real one than the gap without."], "caution": "Some of these results are doubtful; see the notes after them.", "values": {"refractive_index_at_long_wavelengths": 2.88, "electronic_permittivity": 8.3, "refractive_index_at_589_nm": 3.22, "refractive_index_at_589_nm_by_polarisation": {"nearly perpendicular to the ab plane": 3.19, "at 7° from a": 3.01, "along b": 3.51}, "birefringence_at_long_wavelengths": 0.362, "birefringence_at_589_nm": 0.504, "abbe_number": null, "onset_of_direct_absorption_at_1_per_μm_eV": 1.44, "onset_above_band_gap_eV": 0.06, "onset_of_direct_absorption_at_10_per_μm_eV": 1.71, "direct_absorption_at_589_nm_per_μm": 18, "efficiency_of_an_ideal_solar_cell_0.5_μm_thick_by_direct_absorption_percent": 31.0}, "structure": {"cell": {"a": 8.98, "b": 10.096, "c": 13.217, "beta": 114.03}, "sites": [["Ba", "4e", 0.0365, 0.1361, 0.3393], ["Ba", "4e", 0.4067, 0.1199, 0.1549], ["Sn", "4e", 0.3091, 0.6813, 0.9909], ["Te", "4e", 0.0701, 0.6339, 0.4612], ["Te", "4e", 0.2522, 0.6246, 0.7738], ["Te", "4e", 0.2693, 0.0285, 0.6118], ["Te", "4e", 0.3997, 0.1869, 0.8893]], "relaxed_in": "r²SCAN+rVV10", "starting_structure": "a guess, made by putting other elements into another crystal's structure, and relaxing or resizing it with learned potentials"}, "ground_state": {"method": "r²SCAN+rVV10", "program": "dft", "energy_above_hull_meV_per_atom": 16, "magnetic_order": "none"}, "notes_on_the_results": {"notes": ["Every transition is moved up by 0.33 eV, which makes the least direct gap 1.38 eV, as in HSE06. That is also its band gap.", "The transition across r²SCAN+rVV10's least direct gap, at Γ, is allowed: its Kane energy 2|p|²/m is 1.51 eV, as a mean over polarisations.", "Some polarisation reaches 1 per μm at 1.39 eV, and at 1.67 eV all of them do, a spread of 0.27 eV. The first polarisation lies at 12° from c and the last at 7° from a, 85° apart.", "Up to 8 eV, the mean ε₂, smoothed by 0.1 eV, has peaks of 5.7 at 2.4 eV and 11 at 5.1 eV.", "Light of 589 nm lies above the direct gap, so the index there is the real part of a complex one, which we haven't tested and which can change fast with the wavelength. The mean index doesn't rise from 656 nm to 486, where it is 3.35 and 2.83, so it has no Abbe number.", "Sunlight (AM1.5G) offers 33.6 mA/cm² above the band gap of 1.38 eV, of which a film 500 nm thick on a mirror, with no reflection at its front, absorbs 31.1. With only the radiative loss of a perfect absorber with that gap, a film's efficiency would be 31.0%.", "Spin–orbit coupling, which is left out, narrows the least direct gap by 0.14 eV, and may move the onsets by as much.", "The remaining notes are on the crystal's structure and ground state.", "An estimate puts this formula's other structure higher. It rests on a stored DFT result in the DFT code's r²SCAN, shifted by a fit to the scale of the DFT code's r²SCAN+rVV10. Only the shift depends on a structure that a learned potential relaxed.", "The ground state's band edges weren't searched for again with spin–orbit coupling, so its gap with that may be too wide."]}, "run_times": {"this_property": ["HSE06 single point with band energies (28 atoms, 6 k-points, bands at 6 k-points): 49 s on 32 vCPUs (AMD EPYC).", "r²SCAN+rVV10 single point with independent-particle optics (28 atoms, 24 k-points, 418 bands, k·p interpolation between the k-points): 2.2 min on 16 vCPUs (AMD EPYC).", "r²SCAN+rVV10 single point with independent-particle optics (28 atoms, 24 k-points, 1 k-point for the optics, 89 empty bands): 53 s on 16 vCPUs (AMD EPYC).", "Together these used 75 vCPU-minutes."]}}